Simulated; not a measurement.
{"formula": "Y2(CO3)3", "space_group": "I2_13", "property": "point defect", "of": {"defect": "interstitial Y"}, "method": {"name": "r²SCAN supercell at one k-point, searched from several starting structures in PBEsol, corrected for its size, and set against HSE06's band edges", "program": "VASP 6.6.1, with our DFT code for the band edges and the permittivity, and pydefect 0.10.1 for the correction"}, "notes": ["The remaining notes are on the crystal's structure and ground state.", "The gap in r²SCAN is typically 20 to 30% too narrow, by our tests."], "values": {"host_band_gap_eV": 7.73, "stable_charges": [3, 1, 0, -1, -3], "further_charges_may_be_stable": true, "transition_levels": [{"charges": "+3/+1", "above_valence_band_eV": 4.39, "below_conduction_band_eV": 3.34}, {"charges": "+1/0", "above_valence_band_eV": 5.64, "below_conduction_band_eV": 2.09}, {"charges": "0/-1", "above_valence_band_eV": 5.74, "below_conduction_band_eV": 1.99}, {"charges": "-1/-3", "above_valence_band_eV": 6.61, "below_conduction_band_eV": 1.12}], "formation_energy_with_fermi_level_at_valence_band_top_eV": {"+3": -7.32, "+2": -2.73, "+1": 1.46, "0": 7.1, "-1": 12.84, "-2": 19.54, "-3": 26.07}, "formation_energy_with_fermi_level_in_mid_gap_eV": 4.27, "growth_for_these_energies": {"favours_the_defect": "most", "chemical_potentials_from_elements_at_0_K_eV": {"Y": -6.52}, "in_equilibrium_with": ["elemental C", "solid Y₂O₂(CO₃) (structure by analogy)"]}, "opposite_growth": {"chemical_potentials_from_elements_at_0_K_eV": {"Y": -9.24}, "in_equilibrium_with": ["O₂ gas at 1000 K and 1 bar", "solid CO₂ from the Materials Project"], "adds_to_formation_energy_eV": 2.72}, "unpaired_electrons": {"+3": 0, "+1": 0, "0": 1, "-1": 0, "-3": 0}, "capture_of_a_carrier": {"charge_before": 1, "captures": "hole", "zero_phonon_line_eV": 4.19, "relaxation_energy_eV": 2.88, "mean_phonon_energy_meV": null, "huang_rhys_factor": null, "classical_barrier_to_nonradiative_capture_eV": null, "emission_peak_if_radiative_eV": 1.3, "emission_width_at_300_K_eV": 1.1}}, "structure": {"cell": {"a": 9.12}, "sites": [["Y", "8a", 0.0281, 0.0281, 0.0281], ["C", "12b", 0.3371, 0, 0.25], ["O", "12b", 0.4778, 0, 0.25], ["O", "24c", 0.0032, 0.3723, 0.2694]], "relaxed_in": "r²SCAN", "starting_structure": "a guess, made by putting other elements into another crystal's structure, and relaxing or resizing it with learned potentials"}, "ground_state": {"method": "r²SCAN", "program": "our DFT code", "energy_above_hull_meV_per_atom": 0, "magnetic_order": "none"}, "notes_on_the_results": {"notes": ["Charges from +3 to −3 were calculated, in a supercell of 112 atoms whose images lie 12.9 Å apart. There, at one mean-value k-point, away from Γ, VASP relaxed 18 defect structures with PBEsol, and then, with r²SCAN, the best at each charge that the defect held. A relaxation stops, often at its first step in the second functional, once it is predicted to gain under 4 meV more in the first or 8 meV in the second, and that gain is counted. One that runs out of steps may have up to 50 meV left. The size correction (after Kumagai and Oba) uses a static permittivity of 7.4.", "Aligned by the mean electrostatic potential, HSE06's valence-band top lies 0.86 eV below r²SCAN's, and its conduction-band bottom 0.44 eV above r²SCAN's, whose gap is 6.43 eV with the supercell's settings. Unless it is said below, a deep level stays put while those edges move, so its depth changes by that edge's shift.", "The level (+3/+1) takes more than one electron at once (negative U), and there the charge +2 lies 0.20 eV higher. The level (−1/−3) takes more than one electron at once, but there the charge −2 lies 0.08 eV higher, so near that a negative U isn't shown.", "At a charge of +3, it has 6 O at 2.25 to 2.36 Å, and 3 O atoms have moved 0.7 Å towards it. At a charge of +1, it has 5 O at 2.07 to 2.39 Å and 1 C at 2.36 Å, and one C atom has moved 1.0 Å off its site. At a charge of 0, with one unpaired electron and 49% of the atoms' spin on one C, it has 5 O at 2.11 to 2.47 Å and 1 C at 2.28 Å, and one C atom has moved 1.3 Å off its site. At a charge of −1, it has 5 O at 2.29 to 2.59 Å and 2 C at 2.34 Å, and one C atom has moved 0.9 Å towards it. At a charge of −3, it has 4 O at 2.30 to 2.56 Å and 3 C at 2.36 to 2.40 Å.", "From its element at 0 K, whatever else that would form, it costs 6.52 eV less.", "At a charge of +1 the defect can capture a hole from the valence-band top, which frees 4.19 eV. The atoms then rearrange, by 20.7 amu^½ Å in mass-weighted distance, and give 2.88 eV to phonons, so the emission peaks at 1.30 eV. Of that relaxation, 0.39 eV is the correction for the cell's size, mostly for the ions' polarisation beyond it. The motion and its forces are only those within the cell. An atom moves by 1.5 Å or more, so that distance is too long if a like site lies nearer. By the forces that set off that motion, the phonons' mean energy is 63 meV, and so the Huang–Rhys factor is 45. That makes the band 1.01 eV wide at half its height in the cold, and 1.10 eV at 300 K. The two states' parabolas cross 0.15 eV up, which is the classical barrier to capture without light. Any error in HSE06's gap passes into these energies. This capture is at the level (+2/+1), 4.19 eV above the valence-band top and 3.54 eV below the conduction-band bottom. That isn't among the levels above, since the state at a charge of +2 misses being stable by 0.20 eV where it comes nearest. In that state, with one unpaired electron and 65% of the atoms' spin on one Y and one C, it has 7 O at 2.26 to 2.57 Å and 1 C at 2.37 Å, and 2 O atoms have moved 0.7 to 0.8 Å towards it. One pair of parabolas doesn't describe so long a move, so the phonons' energy, the Huang–Rhys factor and the barrier can't be trusted. The hole is taken from its band's edge, though by this method it first traps itself in this crystal, by 1.45 eV, which would lower the zero-phonon line by as much. In our tests in GaN, this method's emission peaks were 0.15 to 0.9 eV too low.", "O₂ is taken as no richer than at 1000 K and 1 bar, and all else is at 0 K. With the Fermi level less than 2.44 eV above the valence-band top its energy is below zero, so it would form until it had pushed the Fermi level back.", "The size correction reaches 2.2 eV, so the energy at a charge of +3 is less sure. By this method, the last electron at a charge of −3 is bound hardly more deeply, if at all, than one that traps itself in the perfect crystal, which gains 1.74 eV with its self-interaction avoided. So it may belong or pass to the host, and that charge may not be stable. The charge 0 is stable by only 0.05 eV, which is within this method's error, so it may not be stable at all. Each charge's spin was chosen at a k-point that splits degenerate levels, and in PBEsol unless another came close there, so a higher one may be the true one. Only its likeliest places were calculated, so a lower one may have been missed. Only the nearest neighbours are listed, so longer bonds may be left out. Where Y has a partly filled d shell, its levels are less sure, since r²SCAN misplaces such a shell. HSE06 often makes so wide a gap too narrow, by a few tenths of an eV or, in the widest, by over 2 eV, so levels may lie further from one edge or both than is given, and one just inside the true gap may be missed. The edges' error also passes into the formation energies of charged states, and of those with a shallow or localised carrier."], "on_the_method": {"known_error": "This sort of defect wasn't checked systematically, but donors' levels deeper than 0.1 eV were 0.4 eV from measured ones on average, and anion vacancies' 0.6 eV; formation energies were 0.5 eV off for Schottky and Frenkel pairs, nearly all in halides, and a like calculation of neutral oxygen vacancies was 0.8 eV off."}}, "run_times": {"this_property": ["Our DFT code, r²SCAN single point (28 atoms, 3×3×3 k-mesh): 11 s on 4 vCPUs (AMD EPYC).", "Our DFT code, HSE06 single point with band energies (28 atoms, 3×3×3 k-mesh, bands at 3 k-points): 75 s on 16 vCPUs (AMD EPYC).", "Our DFT code, r²SCAN single point with band energies (28 atoms, 4×4×4 k-mesh, bands at 4 k-points): 17 s on 4 vCPUs (AMD EPYC).", "Our DFT code, r²SCAN DFPT Γ-point phonons, permittivity and Born charges with their ground state (28 atoms, 3×3×3 k-mesh, further k-points of its own for the field's response): 43 s on 16 vCPUs (AMD EPYC).", "pydefect, finite-size charge corrections, 24 runs: 1 to 3 s each on 4 vCPUs, summing to 48 s.", "Its runs, timed or not, include those on the perfect crystal, and any on an element, but not those behind its hull of competing phases."]}}